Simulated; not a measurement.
{"material": "amorphous Ge₃₅Sb₁₅S₅₀", "nominal_atomic_percent": {"Ge": 35.0, "S": 50.0, "Sb": 15.0}, "how_its_cells_were_made": "A learned potential (a NEP) cooled 6 melts of about 100 atoms (starting temperature 1200 K) at 0.7 K/ps, under 0.3 GPa, and another, PET-MAD, annealed them. VASP, in r²SCAN+rVV10 without spin, then relaxed each glass's atoms and volume at 0 K. The melts were cooled under a load, which was chosen to bring six trial glasses near their measured densities. So fast a quench leaves more disorder than a real glass has, and the composition may really crystallise or unmix.", "cell": "Number 2 of 6. One cell's values scatter about the glass's.", "atoms_in_the_cell": {"Ge": 35, "S": 51, "Sb": 16}, "structure": {"method": "A learned potential's quench, last relaxed in r²SCAN+rVV10 by our DFT code.", "cubic_cell_side_angstrom": 13.716, "positions_angstrom": {"Ge": [[8.13, 2.59, 4.43], [12.08, 4.44, 8.15], [3.27, 2.61, 7.79], [10.37, 9.2, 6.41], [12.68, 11.0, 10.66], [3.74, 6.59, 5.86], [12.87, 7.64, 13.01], [0.74, 12.78, 0.24], [13.39, 3.26, 9.86], [6.23, 3.54, 13.67], [5.0, 0.7, 10.62], [6.29, 9.08, 7.01], [1.95, 9.79, 4.73], [9.11, 7.67, 4.89], [1.18, 4.17, 12.6], [4.48, 5.09, 2.73], [11.23, 8.11, 8.67], [5.37, 8.82, 12.56], [5.4, 0.74, 1.49], [10.37, 0.05, 3.13], [3.49, 12.2, 13.21], [13.49, 1.49, 6.98], [3.48, 6.13, 9.21], [12.53, 1.96, 13.44], [13.61, 9.22, 5.86], [6.54, 5.99, 11.1], [10.27, 13.26, 12.13], [8.03, 7.93, 10.22], [4.65, 11.24, 9.38], [2.28, 9.0, 11.01], [13.23, 2.05, 2.3], [3.47, 2.29, 1.52], [3.78, 3.6, 13.04], [1.25, 11.87, 8.01], [10.38, 13.47, 5.62]], "S": [[12.55, 13.31, 6.3], [1.83, 1.57, 6.11], [0.1, 9.82, 8.0], [12.51, 13.53, 2.44], [12.32, 3.66, 11.81], [3.54, 3.15, 3.54], [10.83, 9.64, 10.25], [9.81, 2.19, 2.89], [10.09, 6.51, 10.1], [7.79, 4.54, 12.36], [13.54, 8.16, 1.66], [13.27, 7.02, 5.95], [1.65, 0.85, 1.84], [12.41, 3.31, 6.26], [6.47, 0.65, 3.48], [10.25, 7.99, 2.92], [9.61, 5.54, 5.37], [7.04, 1.4, 10.15], [1.98, 10.91, 2.87], [2.88, 11.24, 6.22], [0.2, 0.57, 12.33], [0.26, 9.61, 12.12], [5.46, 4.8, 9.5], [3.49, 1.53, 11.96], [2.94, 7.83, 4.14], [6.92, 1.39, 0.0], [6.55, 4.25, 2.05], [0.96, 4.92, 2.16], [5.01, 12.26, 1.21], [11.86, 10.13, 4.9], [1.68, 4.14, 10.3], [2.38, 11.22, 10.06], [5.46, 5.64, 4.84], [5.63, 9.23, 10.39], [11.76, 11.74, 12.84], [5.23, 12.31, 11.45], [6.85, 9.34, 0.42], [13.61, 1.16, 9.2], [3.4, 9.75, 13.16], [2.61, 5.13, 7.11], [10.35, 13.59, 9.91], [7.76, 7.41, 7.86], [3.88, 0.17, 8.68], [10.34, 1.32, 13.39], [9.03, 1.41, 6.34], [8.31, 12.26, 12.35], [1.29, 6.55, 12.64], [11.24, 5.32, 0.77], [4.22, 8.02, 7.47], [5.25, 2.55, 6.51], [4.91, 6.64, 12.59]], "Sb": [[5.84, 0.29, 7.07], [6.65, 8.47, 4.3], [7.81, 5.01, 7.07], [9.03, 11.45, 6.8], [9.02, 8.71, 13.06], [12.51, 6.1, 2.73], [7.64, 11.15, 4.36], [9.64, 4.24, 9.23], [2.11, 6.9, 1.36], [1.95, 13.14, 4.27], [13.5, 6.69, 8.37], [8.71, 12.11, 1.86], [8.02, 12.78, 9.94], [4.87, 12.7, 4.6], [10.79, 10.26, 1.05], [9.07, 6.46, 1.27]]}}, "density": {"method": "The volume that VASP's r²SCAN+rVV10 gave after the learned potential's quench.", "known_error": "It was about 4% under the measured density in 32 chalcogenide glasses and films.", "g_per_cm3": 3.94}, "thermal_conductivity": {"method": "Calculated by the harmonic theory of Allen and Feldman, in r²SCAN+rVV10 without spin, by our plane-wave PAW DFT code. That relaxed the cell's atoms again at its volume, to 0.003 eV/Å, and found its force constants by perturbation theory, at 300 eV and Γ. They were interpolated to 4×4×4 wavevectors, with the long-ranged forces of the Born charges. A mode's diffusivity sums its couplings to the others by the heat flux, and we gave that sum's delta function a Gaussian's standard deviation of 0.51 meV, which is four spacings of the lower half of the modes. The modes have Bose–Einstein statistics, and the structure is frozen at every temperature. Anharmonicity, the long free paths of sound waves, any electrons' heat and a film's interfaces are left out.", "known_error": "It usually reads low, and it failed its check on changes. For about 35 chalcogenide glasses and films at room temperature, it gave a median of about 0.75 of the measured value, and 0.6 to 1.15 for eight in ten. Most bulk selenides read about 0.7, as did Ge₂Sb₂Te₅, the best-measured film, while one laboratory's films and two Te-rich glasses mostly read high. It followed the changes among bulk Ge–Ga–Se glasses, but among like tellurides it did worse than assuming none. Other temperatures are unchecked, and many such glasses soften or crystallise below 600 K.", "at_300_k_w_per_m_k": 0.214, "along_x_y_and_z_at_300_k_w_per_m_k": [0.216, 0.202, 0.225], "by_temperature_w_per_m_k": {"100 K": 0.177, "150 K": 0.196, "200 K": 0.206, "250 K": 0.211, "300 K": 0.214, "400 K": 0.217, "500 K": 0.219, "600 K": 0.22}}, "dielectric_response": {"method": "Perturbation theory in r²SCAN+rVV10 by our DFT code, on one shifted k-point, with the ions' part from the harmonic modes at Γ. One soft mode can dominate that part in a cell.", "known_error": "These weren't checked against measurements, and defect levels in a quenched cell's gap can inflate them. In 99 chalcogenide cells the electronic constant was a median 6% above that of a method in VASP, and the static one 9%. In this cell, the program warned that the k-points may be too few for this response.", "electronic_dielectric_constant": 9.88, "static_dielectric_constant": 20.7, "mean_born_charges_e": {"Ge": 2.34, "S": -2.09, "Sb": 1.55}}, "run_times": ["r²SCAN+rVV10 relaxation, perturbation theory with a field and Allen–Feldman sums in our DFT code (102 atoms): 743 s on 16 vCPUs (AMD EPYC)."]}